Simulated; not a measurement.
{"formula": "Ba3Mn2NbO9", "space_group": "C2/m", "property": "relaxed structure and formation energy", "method": {"name": "r²SCAN+U (U = 1.7 eV on Mn)", "program": "dft", "known_error": "On oxides and halides with a U in our tests, it missed measured formation enthalpies by 0.03 eV per atom and volumes by 1% on average. Its competing phases and elements may have used one too. Put on one zero, their energies agreed within 0.13 meV per atom in nine of ten, but about one magnetic run in fifty ended in another state."}, "notes": ["A learned potential took the relaxation's first steps, and DFT finished it. No distortion of lower symmetry was looked for, except any that an order of spins or orbitals brings, so the crystal may be unstable against one.", "The hull is built from a list of measured and predicted phases of these elements, in the same method. Most of those were relaxed by a learned potential and then loosely by DFT, which in a few left the potential's cell as it was.", "The energies of the metals with a U, and of O₂, F₂ and Cl₂, each have a shift that is fitted to measured formation enthalpies.", "A label such as Ba1 counts that element's sites, in the structure's order.", "The formation energy is relative to bcc Ba, Mn's fitted energy, bcc Nb and O₂'s fitted energy.", "Our list of phases has no other structure of this formula, so none was compared.", "Its gap is called direct or indirect in the zone of the magnetic cell, which is twice as large as the crystal's primitive cell and folds its bands.", "In our tests on oxides, the gap in r²SCAN with a U missed measured ones by 0.5 eV on average, and was about as often too wide as too narrow.", "r²SCAN+U can choose the wrong magnetic order, or give one to a crystal that really has none."], "caution": "Some of these results are doubtful; see the notes after them.", "values": {"formation_energy_eV_per_atom": -2.817, "energy_above_hull_meV_per_atom": 34, "band_gap_eV": 0.94, "gap_is_direct": false, "least_direct_gap_eV": 0.95, "density_g_per_cm3": 6.52, "volume_Å3_per_atom": 12.88, "magnetic_order": "antiferromagnetic", "kind_of_order_is_decided_in_this_method": true, "net_moment_μB_per_formula_unit": 0.0, "dimensions_of_bonding": 3, "is_polar": false, "nearest_neighbours_Å": {"Mn–O": 1.94, "Nb–O": 1.97, "Ba–O": 2.76}, "neighbours": {"Ba1 and Ba2": "12 O at 2.76 to 2.90 Å [BaO₁₂ cuboctahedron]", "Mn": "6 O at 1.94 to 2.22 Å [MnO₆ octahedron, uneven bonds]", "Nb": "6 O (2 at 1.97 and 4 at 2.01 Å) [NbO₆ octahedron]", "O1 and O2": "2 Mn at 1.94 to 2.02 Å (180° apart) and 4 Ba at 2.76 to 2.86 Å", "O3": "1 Nb at 1.97 Å, 1 Mn at 2.22 Å (Nb–O–Mn 179°) and 4 Ba (3 at 2.79 and 1 at 2.82 Å)", "O4": "1 Mn at 1.96 Å, 1 Nb at 2.01 Å (Mn–O–Nb 178°) and 4 Ba at 2.85 to 2.90 Å"}, "shortest_distances_of_other_pairs_Å": {"Ba–Mn": 3.37, "Ba–Nb": 3.48, "Mn–Mn": 3.89, "Ba–Ba": 3.92, "Mn–Nb": 3.97}, "lowest_mixture_of_other_formulas": [{"formula": "BaMnO3", "space_group": "P6_3mc", "share_of_atoms": 0.5, "formation_energy_eV_per_atom": -2.539, "structure_is_from": "the Materials Project"}, {"formula": "Ba3MnNb2O9", "space_group": "P-3m1", "share_of_atoms": 0.5, "formation_energy_eV_per_atom": -3.163}], "energy_above_that_mixture_meV_per_atom": 34}, "structure": {"cell": {"a": 9.976, "b": 5.574, "c": 6.956, "beta": 92.64}, "sites": [["Ba", "2a", 0, 0, 0], ["Ba", "4i", 0.3325, 0, 0.6735], ["Mn", "4i", 0.3348, 0, 0.1582], ["Nb", "2c", 0, 0, 0.5], ["O", "2b", 0, 0.5, 0], ["O", "4e", 0.25, 0.25, 0], ["O", "4i", 0.1588, 0, 0.3417], ["O", "8j", 0.0852, 0.2549, 0.6701]], "relaxed_in": "r²SCAN+U (U = 1.7 eV on Mn)", "before_relaxation": {"source": "a calculated one from the Alexandria database", "space_group": "P-3m1", "cell": {"a": 5.755, "c": 7.052}, "sites": [["Ba", "1a", 0, 0, 0], ["Ba", "2d", "1/3", "2/3", 0.3248], ["Mn", "2d", "1/3", "2/3", 0.84], ["Nb", "1b", 0, 0, 0.5], ["O", "3e", 0.5, 0, 0], ["O", "6i", 0.1661, 0.8339, 0.6657]]}}, "notes_on_the_results": {"notes": ["The crystal's relaxation began in space group P-3m1 with 15 atoms in the primitive cell, and didn't keep that symmetry.", "Through its 12 O, Ba1 shares faces with 6 Ba, 6 Mn and 2 Nb, and corners with 12 Ba. Through its 12 O, Ba2 shares faces with 6 Ba, 5 Mn and 3 Nb, and corners with 12 Ba. Through its 6 O, Mn shares faces with 8 Ba, and corners with 3 Mn (Mn–O–Mn 180°) and 3 Nb. Through its 6 O, Nb shares faces with 8 Ba, and corners with 6 Mn.", "Against the structure on which the magnetic orders were first compared, the lowest one's relaxation strains the crystal by up to 3.3% and shifts atoms by up to 0.09 Å.", "Occupations of the d shells' natural orbitals, out of 1 for each spin, with U = 1.7 eV on Mn: Mn, majority 0.99 × 3, 0.79, 0.45 and minority 0.26, 0.19, 0.12, 0.11, 0.10."]}, "run_times": {"relaxation_and_ground_state": ["The learned potential PET-OMat, first guess at the structure, which DFT may not use (15 atoms): 8 s on 4 vCPUs (Intel Xeon).", "r²SCAN+U single point, 7 runs (15 atoms, spin-polarised): from 14 s to 43 s (both of those: 4×4×4 k-mesh) on 4 vCPUs (AMD EPYC), summing to 3.6 min.", "r²SCAN+U single point, 15 runs (spin-polarised): from 16 s (15 atoms, 525 k-points) to 91 s (60 atoms, 96 k-points, light settings) on 16 vCPUs, summing to 8.5 min.", "r²SCAN+U search for the lowest filling of the orbitals (15 atoms, 18 k-points, spin-polarised, light settings): 80 s on 4 vCPUs (AMD EPYC).", "r²SCAN+U relaxation, 4 runs (spin-polarised): from 26 s (15 atoms, 243 k-points, 6 steps) to 74 s (30 atoms, 120 k-points, 6 steps) on 16 vCPUs (AMD EPYC), summing to 2.9 min.", "r²SCAN+U single point (15 atoms, 144 k-points, spin-polarised, light settings): 41 s on 4 vCPUs (AMD EPYC).", "r²SCAN+U single point with band energies, 2 runs (30 atoms, 144 k-points, spin-polarised): 35 s (bands at 24 k-points) and 71 s (bands at 115 k-points) on 16 vCPUs (AMD EPYC).", "Together these used 3.9 vCPU-hours."]}}